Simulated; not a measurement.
{"formula": "Na4Pm3ErS8", "space_group": "R-3m", "property": "refractive index and optical absorption", "method": {"name": "r²SCAN by independent particles, moved to HSE06's gap, without excitons, local fields, phonons or spin–orbit coupling", "program": "our DFT code", "known_error": "We have no test with 4f electrons held in the core, and in our tests on 54 other crystals with direct gaps over 1.2 eV, it missed the refractive index measured below the gap by 3% on average."}, "notes": ["The 4f electrons of Pm and Er are held in the core, so every transition from or to them is missing, and the real crystal can absorb light below these onsets.", "The onsets share the error of HSE06's gap. In our tests on six semiconductors with 4f electrons in the core, HSE06's gap was narrower than the measured one, mostly an edge of absorption, by 0.35 eV on average and by up to 0.6.", "The remaining notes are on the crystal's structure and ground state.", "Pm and Er are calculated as trivalent, with their 4f electrons held in the core, so those moments and levels are left out. Their PAW files are pslibrary's, regenerated with an added f projector that was set by agreement with VASP.", "The gap in r²SCAN is usually too narrow, but the 4f levels that are left out, above all Pr's and Tb's, can really lie inside a wide gap, and make the real one narrower still."], "values": {"refractive_index_at_long_wavelengths": 2.23, "electronic_permittivity": 4.99, "refractive_index_at_589_nm": 2.35, "refractive_index_at_589_nm_by_polarisation": {"across c": 2.4, "along c": 2.25}, "birefringence_at_long_wavelengths": 0.123, "birefringence_at_589_nm": 0.153, "abbe_number": 14, "onset_of_direct_absorption_at_1_per_μm_eV": 3.72, "onset_above_band_gap_eV": 0.65, "onset_of_direct_absorption_at_10_per_μm_eV": 3.83, "direct_absorption_at_589_nm_per_μm": 0, "efficiency_of_an_ideal_solar_cell_0.5_μm_thick_by_direct_absorption_percent": 0.7}, "structure": {"cell": {"a": 8.105, "c": 19.905}, "sites": [["Na", "3a", 0, 0, 0], ["Na", "9e", 0.5, 0, 0], ["Pm", "9d", 0.5, 0, 0.5], ["Er", "3b", 0, 0, 0.5], ["S", "6c", 0, 0, 0.2451], ["S", "18h", 0.1624, 0.8376, 0.577]], "relaxed_in": "r²SCAN", "starting_structure": "a calculated one from the Alexandria database"}, "ground_state": {"method": "r²SCAN", "program": "our DFT code", "energy_above_hull_meV_per_atom": 5, "magnetic_order_without_4f_moments": "none"}, "notes_on_the_results": {"notes": ["Every transition is moved up by 0.54 eV, which makes the least direct gap 3.07 eV, as in HSE06. That is also its band gap. The calculated cell is nearly 4 copies of a smaller one, whose bands it folds together, so the least direct gap here may be an indirect gap of that smaller cell.", "The transition across r²SCAN's least direct gap, at Γ in this cell's folded zone, is forbidden or nearly so: its Kane energy 2|p|²/m is under 0.01 eV. The first transition at that point whose mean Kane energy is 1 eV or more lies 0.68 eV higher.", "Direct absorption that is under 1 per μm, but can still matter in a thick piece, begins at the least direct gap of 3.07 eV.", "The polarisations' onsets lie close together: their spread, from where one reaches 1 per μm to where all do, is 0.04 eV.", "Up to 10 eV, the mean ε₂, smoothed by 0.1 eV, has peaks of 7.8 at 4.5 eV and 9.8 at 7.1 eV.", "Sunlight (AM1.5G) offers 1.5 mA/cm² above the band gap of 3.07 eV, of which a film 500 nm thick on a mirror, with no reflection at its front, absorbs 0.3. With only the radiative loss of a perfect absorber with that gap, a film's efficiency would be 0.7%."]}, "run_times": {"this_property": ["Our DFT code, HSE06 single point with band energies (16 atoms, 3×3×3 k-mesh, bands at 3 k-points): 82 s on 16 vCPUs (Intel Xeon).", "Our DFT code, r²SCAN single point with independent-particle optics (16 atoms, 4×4×4 k-mesh, 154 bands, k·p interpolation between the k-points): 35 s on 4 vCPUs (AMD EPYC).", "Our DFT code, r²SCAN single point with independent-particle optics (16 atoms, 4×4×4 k-mesh, 1 k-point for the optics, 52 empty bands): 12 s on 4 vCPUs (AMD EPYC).", "Together these used 25 vCPU-minutes."]}}